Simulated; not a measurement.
{"formula": "C13H9ClOS", "space_group": "P2_1", "property": "effective masses", "method": {"name": "r²SCAN+rVV10 without spin–orbit coupling or phonons, as the bare bands' conductivity masses, averaged over each edge's carriers at 300 K", "program": "The DFT code and BoltzTraP2 26.3.1"}, "notes": ["A carrier's mass is the harmonic mean over directions.", "The distance to the next band is the least at one k-point, among the states within 0.1 eV of the edge.", "A density-of-states mass gives the effective density of states at 300 K, and can lie under the conductivity mass where a band isn't parabolic.", "Values are capped at 50 mₑ. A heavier mass is only rough, and the interpolation's noise can make it far too light.", "Coordinates of k are in the reciprocal axes of the conventional cell.", "The remaining notes are on the crystal's structure and ground state.", "In a crystal of molecules, the gap in r²SCAN+rVV10 was typically 35 to 45% narrower than by G₀W₀ in our tests."], "caution": "Some of these results are doubtful; see the notes after them.", "structure": {"cell": {"a": 5.825, "b": 4.819, "c": 19.216, "beta": 94.89}, "sites": [["C", "2a", 0.0163, 0.0308, 0.423], ["C", "2a", 0.007, 0.4521, 0.8751], ["C", "2a", 0.0423, 0.2182, 0.6763], ["C", "2a", 0.1157, 0.3354, 0.6151], ["C", "2a", 0.1704, 0.8033, 0.3017], ["C", "2a", 0.136, 0.8641, 0.7692], ["C", "2a", 0.1925, 0.0254, 0.716], ["C", "2a", 0.2249, 0.1114, 0.3993], ["C", "2a", 0.2309, 0.4913, 0.8589], ["C", "2a", 0.3032, 1, 0.3389], ["C", "2a", 0.2815, 0.1338, 0.9401], ["C", "2a", 0.3096, 0.692, 0.8082], ["C", "2a", 0.3862, 0.3061, 0.8965], ["H", "2a", 0.0396, 0.3564, 0.2162], ["H", "2a", 0.0426, 0.6208, 0.53], ["H", "2a", 0.1481, 0.059, 0.1452], ["H", "2a", 0.2311, 0.7203, 0.2542], ["H", "2a", 0.2793, 0.2715, 0.5972], ["H", "2a", 0.369, 1.0141, 0.7016], ["H", "2a", 0.3571, -0.0287, 0.9733], ["H", "2a", 0.4632, 0.0709, 0.3204], ["H", "2a", 0.4329, 0.7976, 0.1114], ["O", "2a", 0.4827, 0.2095, 0.2002], ["S", "2a", -0.0101, 0.1933, 0.9349], ["Cl", "2a", 0.3898, 0.3614, 0.4455]], "relaxed_in": "r²SCAN+rVV10", "starting_structure": "a measured one from the Crystallography Open Database"}, "values": {"electron_mass_mₑ": 2.9, "electron_masses_by_direction_mₑ": {"along b": 2.3, "at 21° from [101]": 2.7, "at 34° from a": 4.5}, "electron_density_of_states_mass_mₑ": 2.3, "effective_density_of_conduction_states_at_300_K_per_cm3": 8.5e+19, "conduction_bottom_at": "Γ", "distance_to_the_next_conduction_band_eV": 0.08, "hole_mass_mₑ": 3.6, "hole_masses_by_direction_mₑ": {"along b": 1.3, "along a": 21, "normal to the ab plane": "over 50"}, "hole_density_of_states_mass_mₑ": 6.7, "effective_density_of_valence_states_at_300_K_per_cm3": 4.3e+20, "valence_top_at": "near k = (0.5, 0.48, −0.5)", "distance_to_the_next_valence_band_eV": 0.0}, "ground_state": {"method": "r²SCAN+rVV10", "program": "dft", "energy_above_hull_meV_per_atom": 230, "magnetic_order": "none"}, "notes_on_the_results": {"notes": ["Holes, whose edge lies at a point near k = (0.5, 0.48, −0.5): 1.27 mₑ along b, 21.1 along a and 280 normal to the ab plane, with a harmonic mean of 3.57. Their density-of-states mass, with all bands and valleys, is 6.66 mₑ. At the edge's own wavevector, the next band lies 0.01 eV lower. Among the states within 0.1 eV of the edge, that vertical distance falls to zero.", "The remaining notes are on the crystal's structure and ground state.", "Its volume ends 7% smaller than in the measured structure from which it began. The calculation leaves out thermal and zero-point expansion."], "on_the_method": {"known_error": "We have no test on crystals of molecules or on bands as narrow as its holes', whose masses depend strongly on the functional, and whose real carriers often hop as small polarons."}}, "run_times": {"this_property": ["r²SCAN+rVV10 single point with band energies, 6 runs (50 atoms, 18 k-points): from 9 s (bands at 1 k-point) to 2.2 min (bands at 320 k-points) on 16 vCPUs (AMD EPYC), summing to 6.2 min.", "BoltzTraP2, band interpolation and Boltzmann transport (50 atoms, 4 bands, 443 irreducible k-points): 3 s on 4 vCPUs (Intel Xeon).", "Together these used 1.7 vCPU-hours."]}}